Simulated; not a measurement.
{"series": "The hop of an interstitial Ta in crystals with a gap, at the charge +4", "what_changes": "the host", "about": "These values are gathered from the members' own records, and the series may have further members that aren't given here. A pair of members is compared in the methods that have both. The methods disagree on it if two put it in opposite orders, each by more than any stated margin, and it's otherwise too close to tell if one is within that margin. Signs are counted likewise. A percentage is null where the mean size is within the margin. Agreement between methods doesn't show that they're right.", "quantities": [{"quantity": "the migration volume, in Å³", "methods_and_checks": ["Plane-wave PAW DFT, from supercells' stresses, with each method on its own lattice. This kind missed its check against measurements. The main methods missed five measured migration volumes, all small, by 93% of their mean size on average. Only one was in a host with a gap, germanium, where r²SCAN has the right sign but over twice the size. No saddle's anisotropy was checked. A migration volume can depend on the supercell's size, mostly in oxides and Ge. In r²SCAN a larger supercell changed 13 of 77 migration volumes by over 10% and 0.5 Å³, with a median of 19% among those. Ten of them were among the 32 in oxides, and two among the five in Ge."], "members": [{"member": "3C-SiC", "note": "The atom that moves most is Si. In its lowest form the added Ta has taken a site of Si, and the atom between the sites is the Si that it ousted.", "r²SCAN": 1.7, "HSE06": 1.3, "PBEsol": 1.4}, {"member": "zinc-blende InP", "r²SCAN": 5.3, "HSE06": 4.7, "PBEsol": 5.5}], "agreement": {"margin": 0.7, "all methods": {"on_each_member's_sign": {"agree": 2, "disagree": 0}, "on_each_pair's_order": {"agree": 1, "disagree": 0}}, "HSE06 against r²SCAN": {"on_each_member's_sign": {"agree": 2, "disagree": 0}, "on_each_pair's_order": {"agree": 1, "disagree": 0}, "mean_difference": -0.5, "mean_absolute_difference_as_percent_of_the_mean_size": 14.3, "mean_absolute_difference_in_changes_between_members_as_percent_of_their_mean_size": 5.6}, "PBEsol against r²SCAN": {"on_each_member's_sign": {"agree": 2, "disagree": 0}, "on_each_pair's_order": {"agree": 1, "disagree": 0}, "mean_difference": -0.05, "mean_absolute_difference_as_percent_of_the_mean_size": 7.1, "mean_absolute_difference_in_changes_between_members_as_percent_of_their_mean_size": 13.9}}}]}